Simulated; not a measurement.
{"formula": "BaSrMnS3", "space_group": "Pnma", "property": "dielectric response", "method": {"name": "r²SCAN+rVV10 finite displacements for the vibrations and the Born charges, by forces and Berry phases, and HSE06 perturbation theory for the electronic permittivity, at 0 K, in its magnetic order and averaged over that order's domains", "program": "dft", "known_error": "In our tests of this method on magnetic insulators in which HSE06 gave a value, most of them with a U, the electronic permittivity was typically 5% from the measured one (12 crystals, whose mean errors reached 10%), and the static one typically 7% (15, many measured at room temperature, whose mean errors reached 21%)."}, "notes": ["The indices and the reflectance, at normal incidence, hold well below the gap and above the vibrations, and the polarisability is by Clausius and Mossotti's relation. A single permittivity is a mean over directions, and the single index and the reflectance follow from the mean electronic permittivity. The principal indices are listed lowest first, and the birefringence is their spread.", "Tensors have x along a and y in the plane of a and b, and a Born tensor is that of the atom at its site's listed position, with a row for each direction of the field. An element's sites are numbered in the structure's order.", "The listed frequencies are harmonic, at Γ and transverse, with each degenerate set given once. Stability away from Γ wasn't calculated.", "The remaining notes are on the crystal's structure and ground state.", "Without a U, the gap in r²SCAN+rVV10 of a compound with moments on an open d shell can be several times too narrow.", "r²SCAN+rVV10 can choose the wrong magnetic order, or give one to a crystal that really has none."], "caution": "Some of these results are doubtful; see the notes after them.", "structure": {"cell": {"a": 8.631, "b": 4.132, "c": 17.022}, "sites": [["Ba", "4c", 0.2377, 0.25, 0.0423], ["Sr", "4c", 0.0787, 0.25, 0.782], ["Mn", "4c", 0.1274, 0.25, 0.3647], ["S", "4c", 0.0016, 0.25, 0.6025], ["S", "4c", 0.1826, 0.25, 0.228], ["S", "4c", 0.3791, 0.25, 0.4199]], "relaxed_in": "r²SCAN+rVV10", "starting_structure": "a calculated one from the Open Quantum Materials Database"}, "values": {"static_permittivity": 10.7, "electronic_permittivity": 4.82, "ionic_permittivity": 5.92, "refractive_index": 2.2, "principal_refractive_indices": [2.193, 2.196, 2.199], "birefringence": 0.006, "reflectance_below_the_gap": 0.14, "electronic_polarisability_Å3_per_formula_unit": 20.3, "static_permittivity_tensor": [[10.7, 0, 0], [0, 10.4, 0], [0, 0, 11.1]], "electronic_permittivity_tensor": [[4.81, 0, 0], [0, 4.82, 0], [0, 0, 4.84]], "born_charges_e": [{"site": "Ba", "mean": 2.74, "tensor": [[2.85, 0, 0.04], [0, 2.27, 0], [0.13, 0, 3.11]]}, {"site": "Sr", "mean": 2.4, "tensor": [[2.43, 0, 0.43], [0, 2.64, 0], [0.52, 0, 2.14]]}, {"site": "Mn", "mean": 1.61, "tensor": [[1.41, 0, 0.06], [0, 1.92, 0], [0.07, 0, 1.51]]}, {"site": "S1", "mean": -2.23, "tensor": [[-1.97, 0, 0.15], [0, -2.85, 0], [0.14, 0, -1.85]]}, {"site": "S2", "mean": -2.25, "tensor": [[-2.16, 0, 0.03], [0, -1.98, 0], [0.08, 0, -2.6]]}, {"site": "S3", "mean": -2.28, "tensor": [[-2.56, 0, -0.17], [0, -1.99, 0], [-0.08, 0, -2.31]]}], "infrared_active_frequencies_cm-1": [52, 73, 82, 88, 96, 117, 120, 121, 126, 132, 139, 140, 159, 160, 164, 176, 193, 196, 242, 242, 252, 252, 294, 298, 308, 318, 320], "permittivity_that_each_adds": [0.01, 0.02, 0.01, 0.02, 0.01, 0.2, 0.37, 0.1, 0.02, 0.0, 0.47, 0.94, 0.12, 0.0, 0.1, 1.29, 0.74, 0.52, 0.08, 0.0, 0.16, 0.0, 0.36, 0.06, 0.04, 0.12, 0.15], "other_optical_frequencies_cm-1": [42, 48, 51, 66, 66, 78, 80, 83, 86, 88, 100, 100, 102, 107, 109, 117, 126, 127, 135, 145, 151, 163, 163, 164, 164, 168, 173, 178, 178, 196, 208, 213, 237, 249, 256, 294, 297, 297, 300, 321, 326, 343], "highest_polar_longitudinal_frequency_cm-1": 346}, "ground_state": {"method": "r²SCAN+rVV10", "program": "dft", "energy_above_hull_meV_per_atom": 12, "magnetic_order": "antiferromagnetic"}, "notes_on_the_results": {"notes": ["Those differ slightly, which adds to the error of any difference between the runs, and can by itself fail a check.", "Perturbation theory here doesn't take r²SCAN with spin, so the electronic permittivity is HSE06's, on the same structure. The field's k-mesh was a little too coarse. So HSE06's response is corrected by half of the change that PBEsol+U shows from that mesh to a converged one, since HSE06's electronic permittivity changed by about that share in our tests. Uncorrected, the mean electronic permittivity is 4.77.", "Of the 5.92 that the ions add to the mean permittivity, 1.29 comes from the vibration at 176 cm⁻¹ (kinetic energy 79% S and 16% Sr), 0.94 from that at 140 cm⁻¹ (29% Mn, 29% S, 21% Sr and 21% Ba) and 0.74 from that at 193 cm⁻¹ (80% S and 13% Mn). The lowest vibration that adds 0.1 or more is at 117 cm⁻¹ (54% Mn, 21% S and 18% Sr), and adds 0.20. The polar vibrations' mean frequency, weighted by what each adds and taken over inverse squares, is 164 cm⁻¹. That leaves out those under 117 cm⁻¹, which together add only 0.06.", "The lowest optical vibration's kinetic energy is 70% Ba and 18% S, and the highest one's 74% S and 23% Mn.", "The structure's symmetry forbids piezoelectricity.", "A comparison in PBEsol, with a U of 3.9 eV on Mn, without dispersion forces, on the crystal relaxed again, gave no result. One of its runs stopped before its end. That relaxation, and any run in PBEsol with phonons or Berry phases, count in this record's times, but not in its values."]}, "run_times": {"this_property": ["r²SCAN+rVV10 finite-difference Γ-point phonons with their ground state (48 atoms, 18 k-points, spin-polarised): 28 min on 16 vCPUs (Intel Xeon).", "r²SCAN+rVV10 single point with Berry-phase polarisation, 37 runs (48 atoms, 32 k-points, spin-polarised): 56 s to 4.5 min each on 16 vCPUs, summing to 87 min.", "HSE06 single point (48 atoms, 4 k-points, spin-polarised): 80 s on 16 vCPUs (Intel Xeon).", "HSE06 DFPT permittivity and Born charges with their ground state (48 atoms, 4 k-points, spin-polarised): 95 min on 32 vCPUs (Intel Xeon).", "PBEsol+U single point, 3 runs (48 atoms, spin-polarised): from 16 s (8 k-points) to 58 s (48 k-points) on 16 vCPUs, summing to 1.8 min.", "PBEsol+U single point with band energies, 4 runs (48 atoms, 48 k-points, spin-polarised): from 30 s (bands at 5 k-points) to 1.9 min (bands at 34 k-points) on 16 vCPUs, summing to 4.7 min.", "PBEsol+U DFPT permittivity and Born charges with their ground state (48 atoms, 4 k-points, spin-polarised): 8.6 min on 16 vCPUs (Intel Xeon).", "PBEsol+U DFPT permittivity and Born charges with their ground state (48 atoms, 18 k-points, further k-points of its own for the field's response, spin-polarised): 6.4 min on 16 vCPUs (Intel Xeon).", "PBEsol+U relaxation (48 atoms, 8 k-points, spin-polarised, 5 steps): 31 s on 16 vCPUs (AMD EPYC).", "PBEsol+U DFPT Γ-point phonons, permittivity and Born charges with their ground state, unfinished (48 atoms, 16 k-points, spin-polarised): 2.7 h on 16 vCPUs (Intel Xeon).", "Together these used 130 vCPU-hours."]}}